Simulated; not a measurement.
{"formula": "C14H12N2O4", "space_group": "P-1", "property": "refractive index and optical absorption", "method": {"name": "r²SCAN+rVV10 by independent particles, moved to HSE06's gap, without excitons, local fields, phonons or spin–orbit coupling", "program": "dft", "known_error": "In our tests on three crystals of molecules or rare-gas atoms the refractive index was 6 to 9% too high, partly because their relaxed cells are denser than the measured ones."}, "notes": ["Local fields, which are strong in a molecule or a molecular ion, would lower the index most along its bonds, and can halve the birefringence, though they hardly changed a carbonate's.", "The onsets rest on HSE06's gap, which is too narrow in such crystals, and leave out excitons, which lower a real edge and so take back much of that error, or reverse it. In our two tests, that gap lay 0.3 and 0.4 eV above the measured edge of absorption.", "Coordinates of k are in the reciprocal axes of the conventional cell.", "The remaining notes are on the crystal's structure and ground state.", "In a crystal of molecules, the gap in r²SCAN+rVV10 was typically 35 to 45% narrower than by G₀W₀ in our tests."], "structure": {"cell": {"a": 3.69, "b": 7.848, "c": 10.603, "alpha": 73.91, "beta": 86.92, "gamma": 80.39}, "sites": [["C", "2i", -0.014, 0.4549, 0.2185], ["C", "2i", 0.0593, 0.6917, 0.675], ["C", "2i", 0.1057, 0.2105, 0.8777], ["C", "2i", 0.112, 0.1216, 0.3263], ["C", "2i", 0.1632, 0.3736, 0.7729], ["C", "2i", 0.3596, 0.353, 0.6614], ["C", "2i", 0.3972, 0.5069, 0.5608], ["H", "2i", 0.0962, 0.9651, 0.6642], ["H", "2i", 0.1546, 0.8805, 0.9646], ["H", "2i", 0.1415, 0.4355, 0.1327], ["H", "2i", 0.2733, 0.1177, 0.2378], ["H", "2i", 0.2898, 0.0643, 0.4117], ["H", "2i", 0.4775, 0.2218, 0.6512], ["O", "2i", 0.1126, 0.7606, 0.026], ["O", "2i", 0.2506, 0.0597, 0.8716], ["N", "2i", 0.2483, 0.6717, 0.5675]], "relaxed_in": "r²SCAN+rVV10", "starting_structure": "a measured one from the Crystallography Open Database"}, "values": {"refractive_index_at_long_wavelengths": 1.82, "electronic_permittivity": 3.3, "refractive_index_at_589_nm": 1.89, "refractive_index_at_589_nm_by_polarisation": {"at 29° from a": 1.52, "nearly perpendicular to the ac plane": 1.98, "at 33° from c": 2.11}, "birefringence_at_long_wavelengths": 0.491, "birefringence_at_589_nm": 0.591, "abbe_number": 14, "onset_of_direct_absorption_at_1_per_μm_eV": 3.63, "onset_above_band_gap_eV": 0.02, "onset_of_direct_absorption_at_10_per_μm_eV": 3.67, "direct_absorption_at_589_nm_per_μm": 0, "efficiency_of_an_ideal_solar_cell_0.5_μm_thick_by_direct_absorption_percent": 0.8}, "ground_state": {"method": "r²SCAN+rVV10", "program": "dft", "energy_above_hull_meV_per_atom": 181, "magnetic_order": "none"}, "notes_on_the_results": {"notes": ["Every transition is moved up by 0.70 eV, which makes the least direct gap 3.63 eV, as in HSE06. That is also its band gap, to within 0.02 eV.", "The transition across r²SCAN+rVV10's least direct gap, at the zone-boundary point k = (0.5, 0.5, 0), is weak: its Kane energy 2|p|²/m is 0.83 eV, as a mean over polarisations. The first transition at that point whose mean Kane energy is 1 eV or more lies 1.52 eV higher. But absorption is strong just above that gap, so the transition across the least direct gap doesn't describe the edge.", "Some polarisation reaches 1 per μm at 3.63 eV, and at 3.86 eV all of them do, a spread of 0.24 eV. The first polarisation lies at 29° from c and the last at 23° from b, 86° apart.", "Up to 11 eV, the mean ε₂, smoothed by 0.1 eV, has 6 peaks, of which the lowest in energy and the most prominent are 3.8 at 3.9 eV, 4.1 at 5.0 eV, 3.3 at 5.6 eV and 3.9 at 6.8 eV.", "The remaining notes are on the crystal's structure and ground state.", "Its volume ends 6% smaller than in the measured structure from which it began. The calculation leaves out thermal and zero-point expansion."]}, "run_times": {"this_property": ["HSE06 single point with band energies (32 atoms, 36 k-points, bands at 7 k-points): 38 s on 16 vCPUs (Intel Xeon).", "r²SCAN+rVV10 single point with independent-particle optics (32 atoms, 72 k-points, 125 bands, k·p interpolation between the k-points): 42 s on 16 vCPUs (Intel Xeon).", "r²SCAN+rVV10 single point with independent-particle optics (32 atoms, 72 k-points, 1 k-point for the optics, 45 empty bands): 10 s on 16 vCPUs (AMD EPYC).", "Together these used 24 vCPU-minutes."]}}